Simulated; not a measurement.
{"formula": "Tl2Cu2ThTe4", "space_group": "C2/m", "property": "spin–orbit splittings at the band edges", "method": {"name": "r²SCAN with spin–orbit coupling", "program": "dft", "known_error": "In our tests on 11 semiconductors with no atom heavier than tellurium, r²SCAN's split-off energies were typically 5% under the measured ones (in Carrier and Wei, arXiv:cond-mat/0403409), while its gaps are usually too narrow, and its spin splittings have had only one test against measurement (Sakano et al., arXiv:1205.3005)."}, "notes": ["The bands, and so the gap, were made self-consistent with spin–orbit coupling, with no atom moved.", "The crystal has an inversion, which with time reversal keeps every level twofold, so no band's spins are split.", "Coordinates of k are in the reciprocal axes of the conventional cell.", "The remaining notes are on the crystal's structure and ground state.", "r²SCAN+rVV10 puts Cu's and Ag's filled d levels too high, so such a compound's gap is typically 0.6 to 1.1 eV too narrow, and can close."], "structure": {"cell": {"a": 15.745, "b": 4.329, "c": 8.372, "beta": 109.65}, "sites": [["Tl", "4i", 0.1382, 0, 0.5631], ["Cu", "4i", 0.3147, 0, 0.0034], ["Th", "2a", 0, 0, 0], ["Te", "4i", 0.2071, 0, 0.1919], ["Te", "4i", 0.4738, 0, 0.2468]], "relaxed_in": "r²SCAN+rVV10", "starting_structure": "a calculated one from the Alexandria database"}, "values": {"r²SCAN_gap_without_the_coupling_eV": 0.69, "r²SCAN_gap_with_the_coupling_eV": 0.64, "valence_top_at": "Γ", "conduction_bottom_at": "zone-boundary point k = (0.5, 0.5, 0)", "valence_spin_splitting_meV": 0, "valence_spin_splitting_coefficient_α_eV_Å": 0, "conduction_spin_splitting_meV": 0, "conduction_spin_splitting_coefficient_α_eV_Å": 0}, "ground_state": {"method": "r²SCAN+rVV10", "program": "dft", "energy_above_hull_meV_per_atom": 15, "magnetic_order": "none"}, "notes_on_the_results": {"notes": ["Without the coupling, neither edge is a threefold level that lies clear of the other bands, so no split-off energy is given."]}, "run_times": {"this_property": ["r²SCAN single point, 2 runs (9 atoms): 14 s (36 k-points) and 32 s (144 k-points) on 4 vCPUs (Intel Xeon).", "r²SCAN single point with band energies (9 atoms, 96 k-points, bands at 138 k-points): 9 s on 16 vCPUs (AMD EPYC).", "r²SCAN single point with band energies (9 atoms, 96 k-points, bands at 24 k-points): 40 s on 4 vCPUs (Intel Xeon).", "r²SCAN+SOC single point with band energies (9 atoms, 60 k-points, with a search for the band edges over many further k-points): 30 s on 16 vCPUs (Intel Xeon).", "Together these used 16 vCPU-minutes."]}}